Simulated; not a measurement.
{"formula": "GaAl4Sb5", "space_group": "Imm2", "property": "point defect", "of": {"defect": "Sb on Al's site", "site": ["Al", "4d", 0, 0.4004, 0.0001]}, "method": {"name": "HSE06 supercell at one k-point, with the atoms held where r²SCAN+rVV10 left them after a search in PBEsol, and corrected for its size", "program": "VASP 6.6.1, with our DFT code for the band gap and the permittivities, and pydefect 0.10.1 for the correction", "known_error": "This sort of defect wasn't checked systematically, but donors' levels deeper than 0.1 eV were 0.3 eV from measured ones on average, and anion vacancies' 0.5 eV."}, "notes": ["Charges from +2 to −4 were calculated, in a supercell of 50 atoms whose images lie 10.7 Å apart. There, at one mean-value k-point, away from Γ, VASP relaxed 25 defect structures with PBEsol, and then, with r²SCAN+rVV10, the best at each charge that the defect held. A relaxation stops, often at its first step in the second functional, once it is predicted to gain under 4 meV more in the first or 8 meV in the second, and that gain is counted. One that runs out of steps may have up to 50 meV left. The size correction (after Kumagai and Oba) uses a static permittivity of 12.2 to 12.3 by axis. Of two sites it is on the one that is lowest at a charge of +2, by 0.03 eV in PBEsol. Its other charges were started only there, and on another site its levels may differ.", "Only the nearest neighbours are listed, so longer bonds may be left out.", "The remaining notes are on the crystal's structure and ground state.", "The gap in r²SCAN+rVV10 is typically 20 to 30% too narrow, by our tests.", "With spin–orbit coupling a gap in r²SCAN+rVV10 is usually too narrow, so it needn't be nearer the real one than the gap without."], "values": {"host_band_gap_eV": 1.6, "stable_charges": [2, 1, 0], "transition_levels": [{"charges": "+2/+1", "above_valence_band_eV": 0.53, "below_conduction_band_eV": 1.07}, {"charges": "+1/0", "above_valence_band_eV": 0.92, "below_conduction_band_eV": 0.68}]}, "structure": {"cell": {"a": 4.35, "b": 21.729, "c": 6.142}, "sites": [["Ga", "2a", 0, 0, 0], ["Al", "4d", 0, 0.1996, 0.0005], ["Al", "4d", 0, 0.4004, 0.0001], ["Sb", "2b", 0, 0.5, 0.7476], ["Sb", "4d", 0, 0.0994, 0.7503], ["Sb", "4d", 0, 0.2999, 0.7506]], "relaxed_in": "r²SCAN+rVV10", "starting_structure": "a calculated one from the Materials Project"}, "ground_state": {"method": "r²SCAN+rVV10", "program": "our DFT code", "energy_above_hull_meV_per_atom": 1, "magnetic_order": "none"}, "notes_on_the_results": {"notes": ["VASP then ran HSE06 on five of the defect's structures and on the perfect cell, with the atoms held. Those are the states that were stable in r²SCAN or might become so, and the hybrid hasn't tested any other charge. The valence-band top is the perfect cell's highest level, moved by r²SCAN's step from its k-point to the true top, and the gap of 1.6 eV is HSE06's by our DFT code. These values leave out spin–orbit coupling, which narrows the ground state's gap by 0.22 eV.", "As the Fermi level rises through the gap, the defect's charge goes from +2 to +1, then 0. (+2/+1) lies 0.53 eV above the valence-band top and 1.07 eV below the conduction-band bottom. (+1/0) lies 0.92 eV above the valence-band top and 0.68 eV below the conduction-band bottom. No negative state was found to be stable in the gap (though the crossing (0/−1) lies only 0.02 eV inside the conduction band).", "Counting from the valence-band top, the study from r²SCAN+rVV10's energies, in the same gap, has (+2/+1) at 0.44 eV; (+1/0) at 0.86 eV; (0/−1) at 1.52 eV; (−1/−2) at 1.59 eV.", "At a charge of +2, it has 4 Sb at 2.84 Å, where Al had 4 Sb at 2.66 Å. At a charge of +1, with one unpaired electron and 82% of the atoms' spin on five Sb, it has 4 Sb at 2.89 Å, where Al had 4 Sb at 2.66 Å. At a charge of 0, it has 4 Sb at 2.92 to 2.95 Å, where Al had 4 Sb at 2.66 Å."]}, "run_times": {"this_property": ["Our DFT code, r²SCAN single point, 2 runs (10 atoms): 7 s (36 k-points) and 18 s (200 k-points) on 4 vCPUs (Intel Xeon).", "Our DFT code, r²SCAN single point with band energies, 4 runs (10 atoms): from 9 s (36 k-points, bands at 10 k-points) to 20 s (36 k-points, bands at 62 k-points) on 4 vCPUs, summing to 60 s.", "Our DFT code, HSE06 single point with band energies (10 atoms, 64 k-points, bands at 3 k-points): 2.0 min on 16 vCPUs (AMD EPYC).", "Our DFT code, r²SCAN DFPT Γ-point phonons, permittivity and Born charges with their ground state (10 atoms, 64 k-points, 432-point k-mesh for the density and further k-points of its own for the field's response): 2.0 min on 16 vCPUs (AMD EPYC).", "pydefect, finite-size charge corrections, 30 runs: 2 to 4 s each on 4 vCPUs, summing to 64 s.", "Its runs, timed or not, include those on the perfect crystal, and the semilocal search for the defect's structures."]}}